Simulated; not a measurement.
{"formula": "C32H28Cl2CuN4", "space_group": "P-1", "property": "refractive index and optical absorption", "method": {"name": "r²SCAN+rVV10 by independent particles, moved to HSE06's gap, without excitons, local fields, phonons or spin–orbit coupling", "program": "dft", "known_error": "We have no test on magnets, and in our tests on 54 other crystals with direct gaps over 1.2 eV, it missed the refractive index measured below the gap by 3% on average."}, "notes": ["In a magnet one shift for all transitions is crude, and those within an ion's own shell, which colour many such crystals, are missing. Local fields, which are strong in a molecule or a molecular ion, would lower the index most along its bonds, and can halve the birefringence.", "The onsets share the error of HSE06's gap. In our tests on 44 magnetic insulators of 3d metals, HSE06 missed the measured gap, mostly an edge of absorption, by 0.7 eV on average, and was usually too wide.", "Coordinates of k are in the reciprocal axes of the conventional cell.", "The remaining notes are on the crystal's structure and ground state.", "r²SCAN binds monovalent Cu in halides too weakly against divalent Cu and the metal, by 0.3 to 0.5 eV for each Cu atom in our tests against measurement. So it makes the real CuCl, CuBr and CuI unstable, and halides with less Cu too stable.", "Without a U, the gap in r²SCAN+rVV10 of a compound with moments on an open d shell can be several times too narrow.", "r²SCAN+rVV10 can choose the wrong magnetic order, or give one to a crystal that really has none."], "caution": "Some of these results are doubtful; see the notes after them.", "values": {"refractive_index_at_long_wavelengths": 1.81, "electronic_permittivity": 3.27, "refractive_index_at_589_nm": 1.85, "refractive_index_at_589_nm_by_polarisation": {"at 21° from b": 1.71, "at 40° from c": 1.9, "at 51° from c": 1.95}, "birefringence_at_long_wavelengths": 0.215, "birefringence_at_589_nm": 0.234, "abbe_number": 23, "onset_of_direct_absorption_at_1_per_μm_eV": 3.87, "onset_above_band_gap_eV": 0.83, "onset_of_direct_absorption_at_10_per_μm_eV": 4.79, "direct_absorption_at_589_nm_per_μm": 0, "efficiency_of_an_ideal_solar_cell_0.5_μm_thick_by_direct_absorption_percent": 0.7}, "structure": {"cell": {"a": 5.901, "b": 7.276, "c": 15.465, "alpha": 101.86, "beta": 96.67, "gamma": 93.99}, "sites": [["N", "2i", 0.1992, 0.2005, 0.0838], ["N", "2i", 0.4864, 0.4185, 0.1346], ["H", "2i", 0.016, 0.9128, 0.5755], ["H", "2i", 0.1103, 0.6557, 0.2931], ["H", "2i", 0.1478, 0.3831, 0.5288], ["H", "2i", 0.1739, 0.4804, 0.8141], ["H", "2i", 0.198, 0.8381, 0.448], ["H", "2i", 0.2573, 0.2328, 0.3427], ["H", "2i", 0.2467, 0.8799, 0.8893], ["H", "2i", 0.2466, 0.4988, 0.9295], ["H", "2i", 0.2383, 0.5705, 0.6824], ["H", "2i", 0.343, 0.3126, 0.8517], ["H", "2i", 0.4051, 0.0443, 0.6511], ["H", "2i", 0.442, 0.2684, -0.0007], ["H", "2i", 0.433, 0.1794, 0.4622], ["H", "2i", 0.5191, 0.0265, 0.8084], ["Cu", "1a", 0, 0, 0], ["C", "2i", 0.0242, 0.1879, 0.2213], ["C", "2i", 0.0676, 0.9046, 0.6442], ["C", "2i", 0.0863, 0.1779, 0.3104], ["C", "2i", 0.1889, 0.2694, 0.173], ["C", "2i", 0.1949, 0.888, 0.8205], ["C", "2i", 0.2715, 0.6455, 0.3325], ["C", "2i", 0.2859, 0.9782, 0.6863], ["C", "2i", 0.3074, 0.4599, 0.8651], ["C", "2i", 0.3099, 0.3729, 0.5677], ["C", "2i", 0.3219, 0.7488, 0.4196], ["C", "2i", 0.3495, 0.9691, 0.7747], ["C", "2i", 0.3676, 0.4093, 0.2054], ["C", "2i", 0.3599, 0.4778, 0.6546], ["C", "2i", 0.3791, 0.2923, 0.0631], ["C", "2i", 0.4296, 0.5293, 0.2947], ["C", "2i", 0.4694, 0.2601, 0.5302], ["Cl", "2i", 0.1595, 0.7777, 0.0683]], "relaxed_in": "r²SCAN+rVV10", "starting_structure": "a measured one from the Crystallography Open Database"}, "ground_state": {"method": "r²SCAN+rVV10", "program": "dft", "energy_above_hull_meV_per_atom": 186, "magnetic_order": "ferromagnetic", "kind_of_order_is_decided_in_this_method": false}, "notes_on_the_results": {"notes": ["Every transition is moved up by 1.32 eV, which makes the least direct gap 3.05 eV, as in HSE06. That is also its band gap, to within 0.02 eV.", "The transition across r²SCAN+rVV10's least direct gap, at the zone-boundary point k = (0.5, 0, 0), is forbidden or nearly so: its Kane energy 2|p|²/m is under 0.01 eV. The first transition at that point whose mean Kane energy is 1 eV or more lies 1.80 eV higher.", "Direct absorption that is under 1 per μm, but can still matter in a thick piece, begins at the least direct gap of 3.05 eV.", "Some polarisation reaches 1 per μm at 3.10 eV, but from 3.21 to 3.84 eV none does, and only at 4.86 eV do they all. The first polarisation lies at 40° from b and the last at 39° from c, 74° apart. In between, the strongest absorption falls back to 0.00 per μm, at 3.38 eV.", "Up to 10 eV, the mean ε₂, smoothed by 0.1 eV, has peaks of 3.3 at 4.9 eV, 3.1 at 5.5 eV, 4.4 at 6.4 eV and 1.3 at 8.8 eV.", "Sunlight (AM1.5G) offers 1.6 mA/cm² above the band gap of 3.04 eV, of which a film 500 nm thick on a mirror, with no reflection at its front, absorbs 0.3. With only the radiative loss of a perfect absorber with that gap, a film's efficiency would be 0.7%.", "A weaker band lies below the main absorption, and the onset at 1 per μm may be either's.", "The remaining notes are on the crystal's structure and ground state.", "The magnetic order is undecided, since the lowest states are too close to rank with confidence."]}, "run_times": {"this_property": ["HSE06 single point with band energies (67 atoms, 12 k-points, bands at 7 k-points, spin-polarised): 55 s on 32 vCPUs (AMD EPYC).", "r²SCAN+rVV10 single point with independent-particle optics (67 atoms, 64 k-points, 263 bands, k·p interpolation between the k-points, spin-polarised): 2.7 min on 16 vCPUs (Intel Xeon).", "r²SCAN+rVV10 single point with independent-particle optics (67 atoms, 64 k-points, 1 k-point for the optics, 86 empty bands, spin-polarised): 2.5 min on 16 vCPUs (Intel Xeon).", "Together these used 1.9 vCPU-hours."]}}